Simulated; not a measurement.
{"series": "The size of Si on a site of Co in metals", "what_changes": "the host", "about": "These values are gathered from the members' own records, and the series may have further members that aren't given here. A pair of members is compared in the methods that have both. The methods disagree on it if two put it in opposite orders, each by more than any stated margin, and it's otherwise too close to tell if one is within that margin. Signs are counted likewise. A percentage is null where the mean size is within the margin. Agreement between methods doesn't show that they're right.", "quantities": [{"quantity": "the relaxation volume, in Å³", "methods_and_checks": ["Plane-wave PAW DFT, from supercells' stresses, with each method on its own lattice. On about 4×4×4 k-points the main method (PBEsol, or RPBE in Fe, Co and Ni) missed 63 measured volumes of solutes and vacancies in elemental metals by just over 25% of their mean size on average, with every clear sign right, which narrowly fails a mark that was set beforehand. It was worst in iron and for both vacancies that were checked, whose contractions came out about twice the measured ones. No compound was checked. The series' departures from straight lines depend on the k-mesh, and are unsure."], "members": [{"member": "B20 CoSi", "PBEsol": 5.7, "r²SCAN": 5.6, "RPBE": 5.8}, {"member": "fluorite-type CoSi2", "PBEsol": 7.6, "r²SCAN": 7.3, "RPBE": 7.7}], "agreement": {"margin": 0.7, "all methods": {"on_each_member's_sign": {"agree": 2, "disagree": 0}, "on_each_pair's_order": {"agree": 1, "disagree": 0}}, "r²SCAN against PBEsol": {"on_each_member's_sign": {"agree": 2, "disagree": 0}, "on_each_pair's_order": {"agree": 1, "disagree": 0}, "mean_difference": -0.2, "mean_absolute_difference_as_percent_of_the_mean_size": 3.0, "mean_absolute_difference_in_changes_between_members_as_percent_of_their_mean_size": 10.5}, "RPBE against PBEsol": {"on_each_member's_sign": {"agree": 2, "disagree": 0}, "on_each_pair's_order": {"agree": 1, "disagree": 0}, "mean_difference": 0.1, "mean_absolute_difference_as_percent_of_the_mean_size": 1.5, "mean_absolute_difference_in_changes_between_members_as_percent_of_their_mean_size": 0.0}}}]}